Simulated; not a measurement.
{"formula": "Lu(OH)2Br", "space_group": "P2_1/m", "property": "one free layer's structure and bands, and the energy to peel it off the crystal", "method": {"name": "r²SCAN+rVV10, with HSE06 for the gap that is marked so", "program": "dft", "known_error": "In our tests its exfoliation energies lay within the wide scatter of measurements for three crystals and 35% under the one measurement for a fourth, the gaps of 11 monolayers were on average a fifth narrower than tunnelling spectra give on a substrate (which itself narrows them), and the ionisation energies of three dichalcogenides were within 0.15 eV of the usual values on a substrate, so that with the narrow gaps their affinities came out 0.4 to 0.6 eV too large, while wide-gap BN's ionisation energy was 1.5 eV too small. Those tests were all without HSE06."}, "notes": ["The layers touch through hydrogen atoms and may be held by hydrogen bonds, which hold none of the crystals in our tests.", "The layer's values leave out spin–orbit coupling.", "The shortest contact between the crystal's layers is H–Br.", "The layer was relaxed with about 14 Å of vacuum between its images, keeping its symmetry, and wasn't tested for distortions or unstable vibrations. Its cell is converged to about 0.3% by its stress, with any steps made between relaxations in fixed cells.", "The space group and the ground state are the bulk crystal's, as are the sizes of the errors in the later notes, though their warnings about the method hold for the layer too.", "The remaining notes are on the crystal's structure and ground state.", "The gap in r²SCAN+rVV10 is typically 20 to 30% too narrow, by our tests."], "caution": "Some of these results are doubtful; see the notes after them.", "structure": {"free_layer": {"layer_group_in_its_standard_setting": "p2_1/m11", "cell": {"a": 3.541, "b": 6.089, "gamma": 90.0}, "columns": ["element", "x", "y", "height_Å"], "atoms": [["Lu", 0.75, 0.2532, -0.696], ["Lu", 0.25, 0.7468, 0.696], ["O", 0.25, 0.9944, -1.038], ["O", 0.75, 0.6329, -0.542], ["O", 0.25, 0.3671, 0.542], ["O", 0.75, 0.0055, 1.038], ["H", 0.25, 0.9442, -1.953], ["H", 0.75, 0.6847, -1.452], ["H", 0.25, 0.3153, 1.452], ["H", 0.75, 0.0558, 1.953], ["Br", 0.25, 0.3954, -2.803], ["Br", 0.75, 0.6046, 2.803]], "relaxed_in": "r²SCAN+rVV10"}, "bulk_crystal": {"cell": {"a": 6.172, "b": 3.565, "c": 6.832, "beta": 105.12}, "sites": [["Lu", "2e", 0.2203, 0.25, 0.4002], ["O", "2e", 0.0431, 0.25, 0.6529], ["O", "2e", 0.6068, 0.25, 0.4154], ["H", "2e", 0.1308, 0.25, 0.7932], ["H", "2e", 0.6244, 0.25, 0.2785], ["Br", "2e", 0.7228, 0.25, 0.9227]], "relaxed_in": "r²SCAN+rVV10", "starting_structure": "a calculated one, made by putting other elements into a structure from the Materials Project or the Crystallography Open Database and relaxing it with the learned potential PET-OMat"}}, "values": {"exfoliation_energy_meV_per_Å2": 40.2, "exfoliation_energy_meV_per_atom": 74, "layer_band_gap_eV": 3.92, "layer_gap_is_direct": true, "layer_valence_top_at": "Γ", "layer_conduction_bottom_at": "Γ", "layer_band_gap_hse06_eV": 4.63, "layer_ionisation_energy_eV": 6.82, "layer_electron_affinity_eV": 2.9, "layer_magnetic_order": "none", "layer_thickness_between_outermost_nuclei_Å": 5.61, "layer_strain_when_freed_percent": {"least": -1.3, "greatest": -0.7}, "layer_spacing_in_the_crystal_Å": 6.6, "shortest_contact_between_layers_Å": 2.62}, "ground_state": {"method": "r²SCAN+rVV10", "program": "dft", "energy_above_hull_meV_per_atom": 0, "magnetic_order": "none"}, "notes_on_the_results": {"notes": ["Where the edges lie is less sure than the gap, since other valleys may come close.", "In HSE06, by the DFT code, at the same positions and without spin–orbit coupling, the layer's gap is 4.63 eV, direct or nearly so. The crystal's gap in HSE06 is 5.37 eV."]}, "run_times": {"this_property": ["r²SCAN+rVV10 single point, 4 runs (12 atoms): from 10 s (140 k-points) to 17 s (28 k-points, cell with vacuum) on 4 vCPUs (Intel Xeon), summing to 52 s.", "r²SCAN+rVV10 single point (12 atoms, 140 k-points): 4 s on 16 vCPUs (AMD EPYC).", "r²SCAN+rVV10 relaxation in a fixed cell, 4 runs (12 atoms, 28 k-points, cell with vacuum): from 8 s (4 steps) to 11 s (7 steps) on 16 vCPUs (AMD EPYC), summing to 37 s.", "r²SCAN+rVV10 single point with band energies (12 atoms, 28 k-points, bands at 80 k-points, cell with vacuum): 13 s on 16 vCPUs (AMD EPYC).", "r²SCAN+rVV10 single point with band energies (12 atoms, 28 k-points, bands at 12 k-points, cell with vacuum): 17 s on 4 vCPUs (AMD EPYC).", "HSE06 single point with band energies (12 atoms, 18 k-points, bands at 1 k-point, cell with vacuum): 17 s on 16 vCPUs (AMD EPYC).", "HSE06 single point (12 atoms, 48 k-points): 10 s on 16 vCPUs (AMD EPYC).", "Together these used 26 vCPU-minutes."]}}